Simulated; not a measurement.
{"formula": "Hf5Ge3", "space_group": "P6_3/mcm", "property": "surface energy and work function", "of": {"face": "(1 0 -1 1)", "terminations": ["Ge, with Hf at 0.12 Å beneath it as cut", "2 Hf, with Ge at 0.60 Å beneath it as cut"]}, "method": {"name": "r²SCAN on a slab", "program": "dft", "known_error": "In our r²SCAN tests, work functions were 0.2 eV too low on average and up to 0.7 (37 faces of 16 crystals), and five elements' mean surface energies within 21% of measurement; compounds' are untested."}, "notes": ["The surface stress is rough: in our test on one face of a metal, it went from 0.8 to 1.9 N/m with the mesh and the thickness.", "The cut breaks 25.6 Hf–Hf (2.77 to 3.48 Å) and 24.2 Hf–Ge (2.72 to 2.97 Å) bonds per nm², for the two new faces together.", "The slab's two sides differ, so its energy and stress are their means, and any pair of numbers is in the order of the terminations.", "The slab is bare and stoichiometric. A learned potential (PET-OMat) chose its cut and starting positions, from which r²SCAN relaxed it, with its middle held. A reconstruction may have been missed, and no other thickness was tried.", "The values leave out spin–orbit coupling."], "values": {"mean_surface_energy_J_per_m2": 2.06, "work_function_eV": [3.71, 3.52], "mean_tensile_surface_stress_averaged_over_directions_N_per_m": 2.0, "outer_atoms_move_out_from_slab_middle_A": [{"Ge": -0.14}, {"Hf": {"least": -0.51, "greatest": -0.28}}]}, "structure": {"cell": {"a": 7.96, "c": 5.53}, "sites": [["Hf", "4d", "1/3", "2/3", 0], ["Hf", "6g", 0.2525, 0, 0.25], ["Ge", "6g", 0.6109, 0, 0.25]], "relaxed_in": "r²SCAN", "starting_structure": "a calculated one from the Materials Project", "slab": {"atoms": 48, "thickness_A": 12.9, "surface_cell": {"a": 7.96, "b": 9.69, "gamma": 65.8}}}, "ground_state": {"method": "r²SCAN", "program": "dft", "energy_above_hull_meV_per_atom": 8, "magnetic_order": "none"}, "notes_on_the_results": {"notes": ["Another cut of this face gives 2.03 J/m²."]}, "run_times": {"this_property": ["The learned potential PET-OMat, first guess at the structure, which DFT may not use (16 atoms): 8 s on 4 vCPUs (Intel Xeon).", "The learned potential PET-OMat, screening and relaxations of candidate slabs, 3 runs (at most 112 atoms): from 46 s (1 face) to 2.3 min (11 faces) on 16 vCPUs, summing to 4.0 min.", "r²SCAN relaxation in a fixed cell, 3 runs (cell with vacuum): from 47 s (32 atoms, 35 k-points, 4 steps) to 2.5 min (64 atoms, 15 k-points, 5 steps) on 16 vCPUs (Intel Xeon), summing to 4.1 min.", "r²SCAN single point, 6 runs: from 40 s (16 atoms, 588 k-points) to 6.9 min (16 atoms, 672 k-points) on 4 vCPUs, summing to 25 min.", "r²SCAN single point (64 atoms, 28 k-points, cell with vacuum): 3.2 min on 16 vCPUs (Intel Xeon).", "r²SCAN relaxation in a fixed cell, 2 runs (48 atoms, 20 k-points, cell with vacuum, 6 steps): 2.4 to 5.7 min each on 16 vCPUs (Intel Xeon).", "r²SCAN single point, 2 runs (48 atoms, 42 k-points, cell with vacuum): 4.2 to 5.3 min each on 16 vCPUs (Intel Xeon).", "Together these used 9.4 vCPU-hours.", "These runs were for 5 cuts of its faces together."]}}